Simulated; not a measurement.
{"formula": "Pt6GaSi", "space_group": "I-42m", "property": "optical response and colour of a metal", "method": {"name": "r²SCAN", "program": "dft", "known_error": "In our tests on 21 metals, its reflectance near 633 nm missed the measured one by 4 percentage points in the median, but by 19 to 28 in copper, TiN and AuAl₂, and in an earlier test by 38 in VN."}, "notes": ["The spectrum is that of independent particles, without local fields or spin–orbit coupling. The free electrons' damping isn't calculated, but taken as 0.1 eV. The transitions between bands are smeared by 0.1 eV, and their lifetimes, which would smooth peaks and dips, are left out.", "A reflectance is a flat surface's at normal incidence, and the colour is that of its mirror reflection in daylight. They and ε are means over polarisations. The film is free-standing and has that mean ε, and the sunlight is AM1.5G. The sphere is far smaller than the wavelength, and a value for a range is a mean over photon energy.", "The lowest plasmon is taken as the first energy at which ε₁ rises through zero with an ε₂ under 2, or under 5 if that zero is sharp."], "structure": {"cell": {"a": 5.479, "c": 7.927}, "sites": [["Pt", "4c", 0, 0.5, 0], ["Pt", "8i", 0.1891, 0.1891, 0.2601], ["Ga", "2a", 0, 0, 0], ["Si", "2b", 0, 0, 0.5]], "relaxed_in": "r²SCAN", "starting_structure": "a guess, made by putting other elements into another crystal's structure, and relaxing or resizing it with learned potentials"}, "values": {"unscreened_plasma_energy_of_free_electrons_eV": 3.46, "least_unscreened_plasma_energy_over_polarisations_eV": 3.16, "polarisation_of_plasmon_and_onset": "across c", "lowest_plasmon_eV": null, "interband_onset_eV": null, "reflectance_percent": {"450 nm": 57, "550 nm": 58, "633 nm": 57, "650 nm": 56}, "permittivity_at_633_nm": {"ε1": 5.5, "ε2": 28}, "interband_ε2": {"0.5 eV": 34, "0.75 eV": 32, "1 eV": 33, "1.25 eV": 34, "1.5 eV": 35, "2 eV": 28, "3 eV": 16, "5 eV": 8.6}, "colour_CIELAB": {"L*": 80, "a*": -1, "b*": 1, "C*": 1}, "sunlight_absorbed_by_an_opaque_piece_percent": 42, "daylight_through_a_10_nm_film_percent": 16, "width_of_hyperbolic_range_eV": 0.0, "absorption_of_a_small_sphere_in_water_um2_per_um3": {"400 to 700 nm": 12, "700 to 1350 nm": 3.6}, "mean_interband_ε2_from_800_to_2500_nm": 33}, "ground_state": {"method": "r²SCAN", "program": "dft", "energy_above_hull_meV_per_atom": 44, "magnetic_order": "none"}, "notes_on_the_results": {"notes": ["The free electrons' plasma energy is 3.46 eV (3.6 across c and 3.2 along c). The plasmon is given for light polarised across c, where the crystal conducts best. That polarisation's ε₁ first rises through zero at 0.66 eV, but with an ε₂ of 35 that is too damped to count as a plasmon. That polarisation has no plasmon up to 24 eV.", "For light polarised across c, the ε₂ of the transitions between bands is already over 1 at 0.3 eV, the lowest energy that is looked at, so no onset is given.", "At 633 nm, depending on the polarisation, it reflects 56% across c and 58% along c, a contrast of 2 points.", "The absorption of a small sphere of it in water has no strong, clear peak between 0.5 and 5 eV, but rises to 57 μm² per μm³ by 5 eV. The sphere's plasmon needs ε₁ near −3.5 and a small ε₂.", "From 6.04 eV to 6.50 eV, ε₁ is negative for one polarisation and positive for another, and that is the widest of several such stretches. But to count as hyperbolic it has to be larger in size than ε₂ in both, and no such range is 0.05 eV wide. Within that stretch it comes nearest at 6.23 eV, where ε is 0.79 + 7.0i across c and −0.89 + 7.8i along c."]}, "run_times": {"this_property": ["r²SCAN single point with independent-particle optics (8 atoms, 8×8×8 k-mesh, 130 bands, k·p interpolation between the k-points): 87 s on 4 vCPUs (AMD EPYC)."]}}